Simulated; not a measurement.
{"formula": "Rb2MgNpS4", "space_group": "P2/m", "property": "Mössbauer parameters", "of": {"nucleus": "237Np"}, "method": {"name": "r²SCAN+rVV10", "program": "dft", "known_error": "In our tests its isomer shifts missed 6 measured ones by 6 mm/s on average, of a range of 92."}, "notes": ["The parameters are for atoms at rest. They are calculated with harder PAW data than usual. Velocities are for the γ ray of 59.54 keV. The coupling is eQVzz, for the ground level's tabulated quadrupole moment Q of +3886 mb (Stone, IAEA, INDC(NDS)-0833, 2021).", "The isomer shift is against NpAl₂, from the density at the nucleus by a straight line that is fitted to the measured shifts of 6 sites. So few sites, of which only one is in a metal, make the known error itself unsure. The one of Np(VI) was missed by 16 mm/s when it was left out of the fit. We haven't compared this nucleus's calculated couplings with measured ones.", "Spin–orbit coupling is left out, which can move the gradients at and beside Np. In our tests it moved some heavy elements' by next to nothing, and Bi's in Bi₂Se₃ by over half.", "The gradients are those of the magnetic state, whose order, uneven filling of the orbitals or slight distortion can give a site a gradient or an asymmetry that the structure's symmetry forbids.", "The remaining notes are on the crystal's structure and ground state.", "A partly filled 5f shell has several states in r²SCAN, and a calculation can end in one that is up to 0.1 eV per atom above the lowest, with another gap and another ranking of the magnetic orders.", "The ground state's moments on neptunium are the spins alone, without the orbital moments that spin–orbit coupling brings. The real moments on neptunium, and their order, may be quite different, or they may vanish.", "r²SCAN puts the filled 5f levels of neptunium too high and the empty ones too low, so the real gap may be much wider than r²SCAN's.", "With spin–orbit coupling a gap in r²SCAN+rVV10 is usually too narrow, so it needn't be nearer the real one than the gap without.", "r²SCAN+rVV10 can choose the wrong magnetic order, or give one to a crystal that really has none."], "structure": {"cell": {"a": 6.757, "b": 4.035, "c": 7.935, "beta": 107.02}, "sites": [["Rb", "1a", 0, 0, 0], ["Rb", "1e", 0.5, 0.5, 0], ["Mg", "1f", 0, 0.5, 0.5], ["Np", "1g", 0.5, 0, 0.5], ["S", "2m", 0.2291, 0, 0.6854], ["S", "2n", 0.2658, 0.5, 0.3074]], "relaxed_in": "r²SCAN+rVV10", "starting_structure": "a calculated one from the Alexandria database"}, "values": {"sites": {"Np": {"isomer_shift_mm_per_s": -4, "quadrupole_coupling_mm_per_s": null}}}, "ground_state": {"method": "r²SCAN+rVV10", "program": "dft", "energy_above_hull_meV_per_atom": 22, "magnetic_order": "antiferromagnetic"}, "notes_on_the_results": {"notes": ["At Np the calculation gives a quadrupole coupling eQVzz of +27.57 mm/s, from Vzz = +14.1 at 68° to its shortest bond (to S) and η = 0.44, with Vzz in 10²¹ V/m².", "No quadrupole coupling is given as a value, since the f shell may be partly filled, and this calculation can't be relied on for which of its orbitals are filled.", "No hyperfine field is given, since at Np it usually comes mostly from the 5f electrons' orbital moment, which needs spin–orbit coupling."]}, "run_times": {"this_property": ["r²SCAN+rVV10 single point with electric field gradients (16 atoms, 120 k-points, spin-polarised, 800 eV cutoff): 5.8 min on 16 vCPUs (Intel Xeon)."]}}